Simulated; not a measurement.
{"formula": "K2MnSnF6", "space_group": "R-3", "property": "magnetic ground state among collinear orders", "method": {"name": "r²SCAN+U (U = 1.7 eV on Mn)", "program": "dft", "known_error": "On oxides and halides with a U in our tests, it told rightly whether a magnet has a net moment or is an antiferromagnet in 158 of 184, missed measured ordered moments by 0.3 μB on average, and gave an order to 10 of 11 that really have none. Its competing phases and elements may have used any of our builds. Put on one zero, their energies agreed within 0.13 meV per atom in nine of ten, but about one magnetic run in fifty ended in another state."}, "notes": ["The moments are spins alone, and a site's is that within a sphere whose radius is about 0.4 of its atom's shortest bond.", "The values with spin–orbit coupling rest on a further run, with no atom moved and the spins started along c. All the others leave it out.", "In our tests on five chlorides and bromides, the gap in r²SCAN with a U was up to 1.5 eV too narrow. We have tested no fluoride, whose gap may be several eV too narrow."], "caution": "Some of these results are doubtful; see the notes after them.", "values": {"magnetic_order": "antiferromagnetic", "kind_of_order_is_decided_in_this_method": true, "net_moment_μB_per_formula_unit": 0.0, "site_moments_μB": {"Mn": [4.26, -4.26]}, "with_spin_orbit": {"sizes_of_spin_moments_μB": {"Mn": 4.25}}, "without_it_on_the_same_k_points": {"sizes_of_spin_moments_μB": {"Mn": 4.25}}, "list_of_orders": [{"order": "the ground state's order (spins opposed in 1/3 of the Mn–Mn pairs at 6.10 Å)", "energy_meV_per_magnetic_atom": -1.2}, {"order": "spins opposed in all of the Mn–Mn pairs at 6.10 Å", "energy_meV_per_magnetic_atom": -1.1}, {"order": "spins opposed in 2/3 of the Mn–Mn pairs at 6.10 Å", "energy_meV_per_magnetic_atom": -0.1}, {"order": "parallel spins", "energy_meV_per_magnetic_atom": 0}]}, "structure": {"cell": {"a": 6.274, "c": 14.706}, "sites": [["K", "6c", 0, 0, 0.2418], ["Mn", "3a", 0, 0, 0], ["Sn", "3b", 0, 0, 0.5], ["F", "18f", 0.0266, 0.4358, 0.7491]], "relaxed_in": "r²SCAN+U (U = 1.7 eV on Mn)", "starting_structure": "a calculated one from the Alexandria database"}, "ground_state": {"method": "r²SCAN+U", "program": "dft", "energy_above_hull_meV_per_atom": 95}, "notes_on_the_results": {"notes": ["By their coarse meshes of k-points, the list's energies can be several meV off.", "Spins are opposed in 1/3 of the Mn–Mn pairs at 6.10 Å and in 2/3 at 6.27 Å. The spins form alternating (101) layers, 5.1 Å apart. With its spins parallel, the net moment is 5.00 μB per formula unit, which counts the spin outside the spheres too.", "This is the lowest state found from four collinear starts. The list's distances and energies, per Mn, are from rougher runs with fewer k-points, on the structure relaxed from parallel spins. With the full k-points, and relaxed only where that promised a gain, this state lies 1.2 meV per Mn below parallel spins. Relaxing this order promised next to no gain, so its structure is the one to which the parallel start relaxed."]}}